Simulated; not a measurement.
{"what": "The passage of one Ru atom through monolayer 1H-MoSe₂ with a vacancy of one Mo and three of its Se neighbours (cut from the upper face).", "series": ["Metals through monolayer 1H-MoSe₂ with a vacancy of one Mo and three of its Se neighbours (cut from the upper face) (the metal changes)", "Ru through openings in monolayer 1H-MoSe₂ (the opening changes)"], "method": "Plane-wave PAW DFT in our DFT code, with a smooth cutoff about 450 eV, Gaussian smearing of 0.01 eV, a dipole correction and a search for lower electronic states at each minimum and top. Structures, and every value that names no other method, are from r²SCAN+rVV10 on Γ alone, at its own lattice constant. The values of HSE06+rVV10, rev-vdW-DF2, RPBE are single points at those structures, and not their own minima or saddles. HSE06's rVV10 has our DFT code's own fitted damping. RPBE has no dispersion. Each value under energies includes the change that r²SCAN+rVV10 gave on a Γ-centred 3×3 k-mesh. The periodic cell is neutral, with one guest, and the sheet free-standing, with no substrate, metal film or field. Energies are static, with no zero-point or thermal terms, and with collinear spin and no spin–orbit coupling.", "search": "The learned potential PET-MAD-S 1.6 proposed the structures: it dropped the atom on up to ten spots of each face (or of one, where they're alike) and put it at 16 random places in the sheet, all within 2.5 Å of the defect's middle. The minima and tops given here were then relaxed in r²SCAN+rVV10, with every atom free and the cell fixed, the tops by a climbing elastic band. The atom was also dropped into the widest channel, and straight over the potential's best landing, in r²SCAN+rVV10 itself. The path is the lowest over all those hops, which may be joined through copies by symmetry. Hops that looked far lower than the highest weren't climbed. No path was tried on which the atom stays behind in place of one of the sheet's, so a lower route may exist. Bands were split at their relaxed dips, which then count as stops.", "lab_check": "The barriers are unchecked, as we found no measured one for a metal's passage through a known opening. Against related measurements, mostly on supported sheets or bulk crystals, r²SCAN+rVV10 missed two of our marks. Taking a top under the free atom's energy plus 0.3 eV as passable, it gave 4 of 5 reported outcomes (3 of them inferred with DFT's help), but not the only one that was blocked, Au at bilayer silica. For K on graphene it gave a binding 46% (0.46 eV) stronger, and a height just over 7% lower, than those on graphite, against marks of 25% and 7%. It met our marks on 6 bond lengths in graphene's holes (1.2% off on average; 4 are EXAFS fits of N-doped carbon powders) and on adatoms' sites and magnetism (5 of 6 right, but not Co's site).", "known_errors": "The search can miss a lower path or minimum. A second one, with other random starts and twice the effort, moved 5 of 58 random cases' barriers by over 0.1 eV: one down by 0.4 eV (53%), and four up by 8 to 14%. Another learned potential led DFT to a barrier over 0.1 eV lower in 2 of 27 (by 4 to 5%), and to such a deeper minimum in 1 of 28 (by 7% of its binding). Cells about twice as large moved 10 barriers by 0.05 eV on average (1.5% of their mean, but 45% of the smallest), and their binding energies by up to 7%, though the cases that depend most on the k-mesh weren't among them. In 4 cases VASP, on the same structures, differed by up to 0.02 eV in the barrier (at most 8%) and up to 0.13 eV in the binding energy (29% of that one).", "definitions": "A minimum counts if the guest has pulled none of the sheet's atoms from its place and lies within 3.3 Å of the defect's axis, or else only where no other was found. A landing is the lowest such one that an atom dropped from that side relaxed into, which can lie within the sheet, or at which the proposed paths stopped at over 2.2 Å from the middle on that side, if the way from there has the same top. A barrier is the path's top over that landing, so it leaves out the energy to get away again afterwards. The binding energy is the free atom's and the empty sheet's, less that of the deepest minimum that counts, which needn't lie on the path. A height is over the sheet's middle plane, as that lies about the atom. The solid metal is hcp Ru.", "doubts": ["Some of these results are doubtful; see the notes after them."], "empty_sheet": {"cell": "Mo26Se51", "unstrained_lattice_constant_A": 3.304, "faces_are_alike": false, "widest_straight_channel_radius_to_the_nuclei_A": 1.8, "cell_moment_muB": {"r²SCAN+rVV10": 0.0, "HSE06+rVV10": 0.0, "rev-vdW-DF2": 0.0, "RPBE": 0.0}, "highest_filled_and_lowest_empty_level_from_the_upper_vacuum_eV": {"r²SCAN+rVV10": [-5.38, -4.5], "HSE06+rVV10": [-5.7, -4.41]}, "about": "This is the lowest form that was found from starts near the plain cut. One whose atoms have hopped to other sites could be lower.", "largest_move_as_the_opening_relaxed_A": 2.61, "rebuilt": "Its lowest form that was found, which is used here, has moved one Se from a height of -1.7 to 0.9 Å."}, "free_atom_moment_muB": {"r²SCAN+rVV10": 4.0, "HSE06+rVV10": 4.0, "rev-vdW-DF2": 4.0, "RPBE": 4.0}, "outcome": "The lowest drop from below turned the rebuilt opening over, by moving one of its atoms across the sheet. The guest can pass without that, so the lower landing is taken instead as a minimum on the path, at about the same height, which has about the same energy in r²SCAN+rVV10 on the coarser k-mesh. A negative barrier means that those single points put the top's structure under the landing's, so that they show no barrier at that structure. In r²SCAN+rVV10 the cell's moment is 2 μB at the upper landing and 0 at the top, so the barrier assumes that the spin changes freely on the way. In r²SCAN+rVV10 the opening holds the atom 4.4 eV more tightly than the perfect sheet does, so getting away costs more than passing.", "energies": {"barrier_from_above_eV": {"r²SCAN+rVV10": 0.04, "HSE06+rVV10": 0.01, "rev-vdW-DF2": -0.1, "RPBE": -0.09}, "barrier_from_below_eV": {"r²SCAN+rVV10": 0.15, "HSE06+rVV10": 0.07, "rev-vdW-DF2": 0.13, "RPBE": 0.17}, "binding_energy_eV": {"r²SCAN+rVV10": 6.9, "HSE06+rVV10": 6.51, "rev-vdW-DF2": 7.34, "RPBE": 6.19}, "top_over_the_free_atom_eV": {"r²SCAN+rVV10": -6.68, "HSE06+rVV10": -6.21, "rev-vdW-DF2": -7.18, "RPBE": -6.17}, "top_over_the_deepest_minimum_eV": {"r²SCAN+rVV10": 0.22, "HSE06+rVV10": 0.29, "rev-vdW-DF2": 0.16, "RPBE": 0.02}, "deepest_minimum_over_the_solid_metal_eV": {"r²SCAN+rVV10": -0.23}, "top_over_the_solid_metal_eV": {"r²SCAN+rVV10": -0.01}, "deepest_minimum_over_an_adatom_on_the_perfect_sheet_eV": {"r²SCAN+rVV10": -4.43, "HSE06+rVV10": -4.33, "rev-vdW-DF2": -4.54, "RPBE": -4.28}, "top_over_an_adatom_on_the_perfect_sheet_eV": {"r²SCAN+rVV10": -4.21, "HSE06+rVV10": -4.04, "rev-vdW-DF2": -4.38, "RPBE": -4.27}}, "agreement": {"barrier_from_above": "The 4 functionals span 0.14 eV, and differ in sign.", "binding_energy": "The 4 functionals span 1.15 eV (17% of r²SCAN+rVV10's value), and agree on the sign.", "top_over_the_free_atom": "The 4 functionals span 1.01 eV (15% of r²SCAN+rVV10's value), and agree on the sign."}, "landing_from_above": {"height_A": 0.2, "nearest_neighbours_A": {"Se": [2.43, 2.43, 2.5, 2.66], "Mo": [2.65, 2.65]}, "guest_hirshfeld_moment_muB": 0.94, "guest_bader_charge_e": 0.15, "largest_move_of_a_sheet_atom_A": 0.43, "cell_moment_muB": {"r²SCAN+rVV10": 2.0, "HSE06+rVV10": 2.0, "rev-vdW-DF2": 2.0, "RPBE": 2.0}, "highest_filled_and_lowest_empty_level_from_the_upper_vacuum_eV": {"r²SCAN+rVV10": [-5.22, -4.78], "HSE06+rVV10": [-5.43, -4.59]}}, "landing_from_below": {"height_A": -0.03, "nearest_neighbours_A": {"Se": [2.39, 2.39, 2.42], "Mo": [2.85, 2.85]}, "guest_hirshfeld_moment_muB": 0.37, "guest_bader_charge_e": 0.02, "largest_move_of_a_sheet_atom_A": 0.56, "cell_moment_muB": {"r²SCAN+rVV10": 2.0, "HSE06+rVV10": 0.0, "rev-vdW-DF2": 2.0, "RPBE": 2.0}, "highest_filled_and_lowest_empty_level_from_the_upper_vacuum_eV": {"r²SCAN+rVV10": [-5.39, -4.88], "HSE06+rVV10": [-5.67, -4.91]}}, "deepest_minimum": {"height_A": 0.34, "nearest_neighbours_A": {"Se": [2.38, 2.44, 2.44, 2.67], "Mo": [2.58, 2.58]}, "guest_hirshfeld_moment_muB": 0.0, "guest_bader_charge_e": 0.03, "largest_move_of_a_sheet_atom_A": 2.57, "cell_moment_muB": {"r²SCAN+rVV10": 0.0, "HSE06+rVV10": 0.0, "rev-vdW-DF2": 0.0, "RPBE": 0.0}, "highest_filled_and_lowest_empty_level_from_the_upper_vacuum_eV": {"r²SCAN+rVV10": [-5.37, -4.48], "HSE06+rVV10": [-5.69, -4.32]}}, "top_of_the_path": {"height_A": 0.1, "nearest_neighbours_A": {"Se": [2.41, 2.41, 2.48], "Mo": [2.72, 2.72]}, "guest_hirshfeld_moment_muB": 0.0, "guest_bader_charge_e": 0.04, "largest_move_of_a_sheet_atom_A": 0.46, "cell_moment_muB": {"r²SCAN+rVV10": 0.0, "HSE06+rVV10": 0.0, "rev-vdW-DF2": 0.0, "RPBE": 0.0}, "highest_filled_and_lowest_empty_level_from_the_upper_vacuum_eV": {"r²SCAN+rVV10": [-5.4, -5.0], "HSE06+rVV10": [-5.76, -4.87]}, "energy_of_bending_the_sheet_alone_eV": 0.84}, "path": {"about": "From above to below, in r²SCAN+rVV10, without the finer mesh. Energies count from the landing from above, and the images' include the smearing's entropy.", "steps": [{"minimum_eV": 0.0, "height_A": 0.2, "nearest_neighbours_A": {"Se": [2.43, 2.43, 2.5, 2.66], "Mo": [2.65, 2.65]}}, {"hop": "climbed", "top_eV": 0.05, "images_height_A": [0.2, 0.17, 0.1, 0.02, -0.03], "images_eV": [0.0, 0.03, 0.12, -0.07, -0.11], "images_cell_moment_muB": [2.0, 2.0, 2.0, 2.0, 2.0]}, {"minimum_eV": -0.11, "height_A": -0.03, "nearest_neighbours_A": {"Se": [2.39, 2.39, 2.42], "Mo": [2.85, 2.85]}}], "crosses_this_far_from_the_axis_A": 0.5, "higher_paths_tops_eV": [0.81, 0.81]}, "structures": {"about": "Cartesian positions in Å, from r²SCAN+rVV10, of the guest and of 24 of the sheet's atoms about its way.", "cell": [[14.866, 8.583, 0.0], [-14.866, 8.583, 0.0], [0.0, 0.0, 17.0]], "empty": ["Mo 3.38 0.04 -0.09", "Se 4.93 -0.96 1.61", "Se 4.98 -0.91 -1.74", "Se -3.30 1.85 1.64", "Se -3.29 1.95 -1.73", "Se 1.49 -0.78 -1.33", "Mo -1.69 2.83 -0.02", "Se 0.00 1.38 0.90", "Mo 1.69 2.83 -0.02", "Se 3.30 1.85 1.64", "Se 3.29 1.95 -1.73", "Se 1.67 4.68 1.64", "Mo -1.67 -2.89 -0.21", "Se 0.00 -3.60 1.54", "Se 0.00 -3.84 -1.81", "Mo 1.67 -2.88 -0.21", "Se 3.24 -3.75 1.56", "Se 3.32 -3.85 -1.78", "Se -3.24 -3.75 1.56", "Se -3.32 -3.85 -1.78", "Se -4.93 -0.96 1.61", "Se -4.98 -0.91 -1.74", "Mo -3.38 0.04 -0.09", "Se -1.49 -0.77 -1.32"], "landing_from_above": ["Ru 0.00 -0.90 0.14", "Mo 3.29 -0.03 -0.13", "Se 4.88 -0.98 1.59", "Se 4.97 -0.92 -1.75", "Se -3.28 1.79 1.64", "Se -3.23 1.93 -1.70", "Se 1.59 -0.84 -1.71", "Mo -1.65 2.79 0.02", "Se 0.00 1.36 1.22", "Mo 1.65 2.79 0.02", "Se 3.28 1.79 1.64", "Se 3.24 1.93 -1.70", "Se 1.66 4.66 1.69", "Mo -1.78 -2.82 -0.24", "Se 0.00 -3.18 1.51", "Se 0.00 -3.81 -1.80", "Mo 1.79 -2.82 -0.24", "Se 3.27 -3.72 1.55", "Se 3.37 -3.86 -1.84", "Se -3.27 -3.72 1.55", "Se -3.37 -3.86 -1.84", "Se -4.88 -0.98 1.59", "Se -4.97 -0.92 -1.75", "Mo -3.29 -0.03 -0.12", "Se -1.59 -0.84 -1.70"], "landing_from_below": ["Ru 0.00 -0.41 -0.06", "Mo 3.22 -0.04 -0.13", "Se 4.85 -0.96 1.57", "Se 4.94 -0.92 -1.74", "Se -3.26 1.80 1.62", "Se -3.21 1.92 -1.70", "Se 1.58 -0.84 -1.80", "Mo -1.61 2.78 0.03", "Se 0.00 1.50 1.44", "Mo 1.61 2.78 0.03", "Se 3.26 1.80 1.62", "Se 3.21 1.92 -1.70", "Se 1.66 4.67 1.68", "Mo -1.63 -2.74 -0.20", "Se 0.00 -3.50 1.53", "Se 0.00 -3.81 -1.81", "Mo 1.63 -2.74 -0.20", "Se 3.21 -3.69 1.54", "Se 3.29 -3.82 -1.77", "Se -3.21 -3.69 1.54", "Se -3.29 -3.82 -1.77", "Se -4.85 -0.96 1.57", "Se -4.94 -0.92 -1.74", "Mo -3.22 -0.04 -0.13", "Se -1.58 -0.84 -1.80"], "deepest_minimum": ["Ru -0.91 0.53 0.22", "Mo 3.30 0.07 -0.02", "Se 4.89 -0.89 1.67", "Se 4.92 -0.95 -1.65", "Se -2.92 1.69 1.54", "Se -3.34 1.93 -1.80", "Se 1.11 -0.64 0.67", "Mo -1.61 2.97 -0.22", "Se 0.04 1.78 -1.64", "Mo 1.66 2.84 -0.10", "Se 3.22 1.92 1.65", "Se 3.31 1.88 -1.72", "Se 1.60 4.70 1.60", "Mo -1.63 -2.86 -0.10", "Se -0.06 -3.75 1.65", "Se 0.03 -3.81 -1.72", "Mo 1.59 -2.90 -0.02", "Se 3.22 -3.78 1.67", "Se 3.29 -3.78 -1.65", "Se -3.27 -3.74 1.60", "Se -3.27 -3.83 -1.72", "Se -4.89 -0.95 1.57", "Se -5.04 -0.99 -1.83", "Mo -3.37 -0.09 -0.22", "Se -1.52 -0.93 -1.64"], "top_of_the_path": ["Ru 0.00 -0.68 0.04", "Mo 3.26 -0.03 -0.13", "Se 4.86 -0.97 1.58", "Se 4.96 -0.92 -1.75", "Se -3.27 1.79 1.63", "Se -3.22 1.93 -1.70", "Se 1.60 -0.84 -1.76", "Mo -1.63 2.80 0.03", "Se 0.00 1.43 1.33", "Mo 1.63 2.80 0.03", "Se 3.27 1.79 1.63", "Se 3.22 1.93 -1.70", "Se 1.66 4.67 1.69", "Mo -1.70 -2.78 -0.24", "Se 0.00 -3.38 1.50", "Se 0.00 -3.82 -1.82", "Mo 1.70 -2.78 -0.24", "Se 3.24 -3.71 1.53", "Se 3.33 -3.85 -1.81", "Se -3.24 -3.71 1.53", "Se -3.33 -3.85 -1.81", "Se -4.86 -0.97 1.58", "Se -4.96 -0.92 -1.75", "Mo -3.26 -0.03 -0.13", "Se -1.60 -0.84 -1.76"]}, "notes_on_the_results": {"doubts": ["The top is a crossing of two electronic states, and not a smooth saddle. Other functionals would put that crossing elsewhere, so their single points there are probably too low.", "At the top an electronic state lies 0.07 eV under the one that the band followed. Its energy is given, though the structure isn't that state's own saddle."]}, "run_times": ["relaxation with r²SCAN+rVV10 in our DFT code (3 atoms): 7 s on 8 vCPUs (AMD EPYC).", "starting structures, relaxed by the learned potential PET-MAD-S 1.6 (77 atoms): 65 s on 4 vCPUs (AMD EPYC).", "r²SCAN+rVV10 relaxations in our DFT code, with searches for lower electronic states, 35 runs (77 to 78 atoms): 201 to 2,651 s each on 16 vCPUs (AMD EPYC, Intel Xeon).", "a search for resting places and paths, by the learned potential PET-MAD-S 1.6 (78 atoms): 180 s on 8 vCPUs (Intel Xeon).", "r²SCAN+rVV10 climbing elastic band in our DFT code, with a search for lower electronic states at its top, 4 runs (78 atoms): 1,385 to 5,997 s each on 16 vCPUs (AMD EPYC).", "single points in our DFT code, with searches for lower electronic states, by r²SCAN+rVV10, rev-vdW-DF2, RPBE, 6 runs (1 to 78 atoms): 30 to 3,661 s each on 16 vCPUs (AMD EPYC, AMD EPYC 9755).", "HSE06+rVV10 single point in our DFT code, started from r²SCAN+rVV10's, with searches for lower electronic states, 4 runs (1 to 78 atoms): 26 to 182 s each on one H200.", "HSE06+rVV10 single point in our DFT code, started from r²SCAN+rVV10's, with searches for lower electronic states, 2 runs (78 atoms): 93 to 126 s each on one H100.", "single points in our DFT code, with searches for lower electronic states, by r²SCAN+rVV10 (77 atoms): 1,112 s on 16 vCPUs (Intel Xeon Platinum 8488C).", "r²SCAN+rVV10 relaxation of the solid metal in our DFT code (2 atoms): 10 s on 8 vCPUs (AMD EPYC)."]}